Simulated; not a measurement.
{"formula": "La2Zn4GeSi3", "space_group": "P-4m2", "property": "relaxed structure and formation energy", "method": {"name": "r²SCAN", "program": "dft", "known_error": "On alloys and other crystals with few anions or none in our tests, it missed measured formation enthalpies by 0.05 eV per atom and volumes by 1.5% on average. Its competing phases and elements may have used any of our builds. Put on one zero, their energies agreed within 0.13 meV per atom in nine of ten, but about one magnetic run in fifty ended in another state."}, "notes": ["A learned potential took the relaxation's first steps, and DFT finished it. No distortion of lower symmetry was looked for, except any that an order of spins or orbitals brings, so the crystal may be unstable against one.", "The hull is built from a list of measured and predicted phases of these elements, in the same method. Most of those were relaxed by a learned potential and then loosely by DFT, which in a few left the potential's cell as it was.", "The states at the Fermi level are averaged over about 0.1 eV.", "A label such as Zn1 counts that element's sites, in the structure's order.", "Our list of phases has no other structure of this formula, so none was compared."], "structure": {"cell": {"a": 4.388, "c": 9.908}, "sites": [["La", "2g", 0, 0.5, 0.2524], ["Zn", "1a", 0, 0, 0], ["Zn", "1b", 0.5, 0.5, 0], ["Zn", "2g", 0, 0.5, 0.6266], ["Ge", "1c", 0.5, 0.5, 0.5], ["Si", "1d", 0, 0, 0.5], ["Si", "2g", 0, 0.5, 0.8695]], "relaxed_in": "r²SCAN", "before_relaxation": {"source": "a calculated one from the Alexandria database", "space_group": "P-4m2", "cell": {"a": 4.414, "c": 9.94}, "sites": [["La", "2g", 0, 0.5, 0.2527], ["Zn", "1a", 0, 0, 0], ["Zn", "1b", 0.5, 0.5, 0], ["Zn", "2g", 0, 0.5, 0.6271], ["Ge", "1c", 0.5, 0.5, 0.5], ["Si", "1d", 0, 0, 0.5], ["Si", "2g", 0, 0.5, 0.8694]]}}, "values": {"formation_energy_eV_per_atom": -0.455, "energy_above_hull_meV_per_atom": 57, "cohesive_energy_eV_per_atom": 3.62, "band_gap_eV": 0.0, "states_at_fermi_level_per_eV_per_atom": 0.26, "unenhanced_sommerfeld_coefficient_mJ_per_K2_per_mol_of_atoms": 0.62, "density_g_per_cm3": 6.06, "volume_Å3_per_atom": 19.08, "magnetic_order": "none", "dimensions_of_bonding": 3, "is_polar": false, "nearest_neighbours_Å": {"Zn–Si": 2.41, "Zn–Ge": 2.53, "La–Ge": 3.29}, "neighbours": {"La": "2 Ge at 3.29 Å, 6 Si (2 at 3.29 and 4 at 3.33 Å) and 8 Zn at 3.33 Å [1 more Si at 3.79 Å]", "Zn1 and Zn2": "4 Si at 2.55 Å, 4 Zn at 3.10 Å and 4 La at 3.33 Å", "Zn3": "3 Si (1 at 2.41 and 2 at 2.53 Å), 2 Ge at 2.53 Å and 4 La at 3.33 Å", "Ge": "4 Zn at 2.53 Å, 4 Si at 3.10 Å and 4 La at 3.29 Å", "Si1": "4 Zn at 2.53 Å, 4 Ge at 3.10 Å and 4 La at 3.29 Å", "Si2": "5 Zn (1 at 2.41 and 4 at 2.55 Å) and 4 La at 3.33 Å [1 more La at 3.79 Å]"}, "lowest_mixture_of_other_formulas": [{"formula": "La2Zn6Ge3", "space_group": "P-62m", "share_of_atoms": 0.367, "formation_energy_eV_per_atom": -0.513, "structure_is_from": "the Materials Project"}, {"formula": "La2Zn6Si3", "space_group": "P-62m", "share_of_atoms": 0.262, "formation_energy_eV_per_atom": -0.476, "structure_is_by_analogy": true}, {"formula": "La3Zn2Si4", "space_group": "C2/m", "share_of_atoms": 0.257, "formation_energy_eV_per_atom": -0.773, "structure_is_from": "Alexandria"}, {"formula": "Si", "share_of_atoms": 0.114}], "energy_above_that_mixture_meV_per_atom": 57}, "notes_on_the_results": {"notes": ["The formation energy is relative to double hcp La, hcp Zn, diamond Ge and diamond Si.", "No lower state came from starting with parallel or opposed spins."]}, "run_times": {"relaxation_and_ground_state": ["The learned potential PET-MAD, first guess at the structure, which DFT may not use (10 atoms): 16 s on 4 vCPUs (AMD EPYC).", "r²SCAN single point, 8 runs (10 atoms): from 13 s (192 k-points, light settings) to 38 s (192 k-points, spin-polarised, light settings) on 4 vCPUs (Intel Xeon), summing to 3.4 min.", "r²SCAN single point, 4 runs (20 atoms, spin-polarised, light settings): from 14 s (96 k-points) to 27 s (98 k-points) on 16 vCPUs (Intel Xeon), summing to 84 s.", "r²SCAN relaxation (10 atoms, 196 k-points, 5 steps): 35 s on 4 vCPUs (Intel Xeon).", "r²SCAN single point with band energies (10 atoms, 256 k-points, bands at 126 k-points): 9 s on 16 vCPUs (AMD EPYC).", "Together these used 42 vCPU-minutes."]}}